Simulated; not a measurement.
{"formula": "KAg2SbS4", "space_group": "I-42m", "property": "relaxed structure and ground state", "method": {"name": "PBEsol", "program": "VASP 6.6.1", "in_general": "The crystal is relaxed with density functional theory in VASP, a plane-wave PAW code, using PBEsol, a GGA functional, with spin. DFT starts from a learned potential's guess (PET-MAD or PET-OMat) where that lies near the starting structure, and from the starting structure too where the guess goes far. A few collinear magnetic orders are tried wherever a moment survives, and the relaxation keeps the starting symmetry unless such an order lowers it. All this is at 0 K, for perfectly ordered crystals, without zero-point energy, spin–orbit coupling, a Hubbard U or long-range dispersion forces. VASP gives the energies, forces and stresses, and our own optimiser moves the atoms and the cell, with the stress corrected for the finite cutoff."}, "values": {"volume_Å3_per_atom": 24.72, "density_g_per_cm3": 4.24, "formation_energy_eV_per_atom": -0.366, "band_gap_eV": 0.34, "least_direct_gap_eV": 1.15, "magnetic_order": "none"}, "structure": {"cell": {"a": 6.699, "c": 8.816}, "sites": [["K", "2a", 0, 0, 0], ["Ag", "4d", 0, 0.5, 0.25], ["Sb", "2b", 0, 0, 0.5], ["S", "8i", 0.2028, 0.2028, 0.3435]], "relaxed_in": "PBEsol", "starting_structure": "a measured one from the Crystallography Open Database", "before_relaxation": {"space_group": "I-42m", "cell": {"a": 6.886, "c": 8.438}, "sites": [["K", "2a", 0, 0, 0], ["Ag", "4d", 0, 0.5, 0.25], ["Sb", "2b", 0, 0, 0.5], ["S", "8i", 0.199, 0.199, 0.342]]}}, "measured": ["Measured at an unlisted temperature: a = 6.886 Å and c = 8.438 Å (Schimek et al., Journal of Solid State Chemistry, 1996; COD 1509659). The relaxed volume is 1.1% smaller. In the measured cell, the relaxed fractional coordinates put every atom within 0.04 Å of its measured place."], "notes_on_the_results": {"notes": ["Relaxed KAg₂SbS₄: space group I-42m, 8 atoms in the primitive cell, 24.72 Å³ per atom, 4.24 g/cm³", "Neighbours: K has 8 S (4 at 3.14 and 4 at 3.59 Å) [distorted KS₈ triangular dodecahedron]. Ag has 4 S at 2.55 Å [AgS₄, with angles of 96 and 142°]. Sb has 4 S at 2.37 Å [SbS₄ tetrahedron]. S has 1 Sb at 2.37 Å, 2 Ag at 2.55 Å and 2 K at 3.14 and 3.59 Å.", "Formation energy: −0.366 eV per atom, from bcc K (space group Im-3m), fcc Ag (space group Fm-3m), rhombohedral Sb (space group R-3m) and orthorhombic S₈ (space group Fddd).", "Magnetism: no moments survive from a start with parallel spins.", "Band gap (PBEsol): 0.34 eV, indirect, from the zone-boundary point k = (0, 0, 1) to Γ. The least direct gap is 1.15 eV, at Γ. Here k is in the reciprocal axes of the conventional cell."]}, "run_times": {"this_calculation": ["VASP, PBEsol single point, 3 runs (8 atoms): from 18 s (3×3×3 k-mesh, spin-polarised, light settings) to 41 s (128 k-points) on 16 vCPUs, summing to 98 s.", "The learned potential PET-OMat, finite-difference Hessian to precondition DFT's relaxation (8 atoms): 10 s on 4 vCPUs (AMD EPYC).", "VASP, PBEsol relaxation (8 atoms, 75 k-points, 4 steps): 64 s on 16 vCPUs (AMD EPYC).", "VASP, PBEsol single point with band energies (8 atoms, 5×5×5 k-mesh, bands at 77 k-points): 85 s on 16 vCPUs (AMD EPYC).", "Together these used 67 vCPU-minutes."]}}